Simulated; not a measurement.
{"formula": "Rb3MnO4", "space_group": "C2", "property": "magnetic ground state among collinear orders", "method": {"name": "r²SCAN+U (U = 1.7 eV on Mn)", "program": "dft", "known_error": "On oxides and halides with a U in our tests, it told rightly whether a magnet has a net moment or is an antiferromagnet in 158 of 184, missed measured ordered moments by 0.3 μB on average, and gave an order to 10 of 11 that really have none. Its competing phases and elements may have used any of our builds. Put on one zero, their energies agreed within 0.13 meV per atom in nine of ten, but about one magnetic run in fifty ended in another state."}, "notes": ["The moments are spins alone, and a site's is that within a sphere whose radius is about 0.4 of its atom's shortest bond.", "In our tests on oxides, the gap in r²SCAN with a U missed measured ones by 0.5 eV on average, and was about as often too wide as too narrow."], "caution": "Some of these results are doubtful; see the notes after them.", "values": {"magnetic_order": "ferromagnetic", "kind_of_order_is_decided_in_this_method": false, "net_moment_μB_per_formula_unit": 2.0, "magnetisation_T": 0.14, "site_moments_μB": {"Mn": 1.56}, "list_of_orders": [{"order": "spins opposed in none of the Mn–Mn pairs at 6.04 Å, all at 6.17 Å and all at 6.24 Å", "energy_meV_per_magnetic_atom": -0.2}, {"order": "parallel spins", "energy_meV_per_magnetic_atom": 0}, {"order": "spins opposed in half of the Mn–Mn pairs at 6.04 Å, half at 6.17 Å and all at 6.24 Å", "energy_meV_per_magnetic_atom": 0.1}, {"order": "spins opposed in half of the Mn–Mn pairs at 6.04 Å, half at 6.17 Å and none at 6.24 Å", "energy_meV_per_magnetic_atom": 0.3}, {"order": "spins opposed in all of the Mn–Mn pairs at 6.04 Å, none at 6.17 Å and all at 6.24 Å", "energy_meV_per_magnetic_atom": 0.3}]}, "structure": {"cell": {"a": 10.217, "b": 6.441, "c": 6.243, "beta": 125.93}, "sites": [["Rb", "2a", 0, 0, 0], ["Rb", "4c", 0.2407, 0.5032, 0.2496], ["Mn", "2b", 0, 0.4558, 0.5], ["O", "4c", 0.0319, 0.3008, 0.7462], ["O", "4c", 0.1657, 0.6032, 0.6125]], "relaxed_in": "r²SCAN+U (U = 1.7 eV on Mn)", "starting_structure": "a calculated one from the Open Quantum Materials Database"}, "ground_state": {"method": "r²SCAN+U", "program": "dft", "energy_above_hull_meV_per_atom": 56}, "notes_on_the_results": {"notes": ["By their coarse meshes of k-points, the list's energies can be several meV off.", "The lowest orders that were compared lie within 1 meV per magnetic atom of each other, so in this method the crystal would order only below about 10 K, if at all, unless other pairs of spins couple more strongly.", "The crystal lies 56 meV per atom above another structure of this formula, one built by analogy with a form of Rb₃CrO₄, in space group Pnma.", "The magnetic order is undecided, since the lowest states are too close to rank with confidence. One of them has opposed spins and no net moment, and the values are for another.", "No state is clearly lower than this one, of those found from seven collinear starts. The list's distances and energies, per Mn, are from rougher runs with fewer k-points, on the structure relaxed from parallel spins. With the full k-points, and relaxed only where that promised a gain, the best other state lies 0.2 meV per Mn lower. That is so slight that parallel spins are shown by convention. The gap depends on the order: in r²SCAN+U and on the same k-points, another state, with opposed spins and no net moment, has a gap that is 0.12 eV wider. The list leaves out further states, from +0.5 up.", "The electrons with a U may settle in several states, and this is the lowest that a search found in this cell."]}}